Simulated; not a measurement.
{"formula": "MgCu5", "space_group": "Cmmm", "property": "plasma frequency and Fermi velocity", "method": {"name": "r²SCAN", "program": "The DFT code and BoltzTraP2 26.3.1", "known_error": "In our tests on 28 metals, its plasma frequencies missed the measured ones by 13% in the median and were mostly too high, most of all in the magnets Fe and FeSn, at 1.7 and 2.6 times the measured."}, "notes": ["BoltzTraP2 interpolated the bands from 3133 irreducible k-points. The sums over the Fermi surface are at 300 K, without spin–orbit coupling. The plasma frequency is Drude's, unscreened. All electrons are taken to have one mean free path λ, which isn't calculated. Correlations that make electrons heavier are left out."], "structure": {"cell": {"a": 3.682, "b": 10.939, "c": 3.697}, "sites": [["Mg", "2a", 0, 0, 0], ["Cu", "2c", 0.5, 0, 0.5], ["Cu", "4i", 0, 0.3286, 0], ["Cu", "4j", 0, 0.1722, 0.5]], "relaxed_in": "r²SCAN", "starting_structure": "a calculated one from the Alexandria database"}, "values": {"plasma_frequency_eV": 8.25, "rms_fermi_velocity_1e5_m_per_s": 10.5, "resistivity_times_mean_free_path_1e-16_ohm_m2": 7.76, "lowest_plasma_frequency_eV": 8.05, "highest_plasma_frequency_eV": 8.43, "resistivity_times_mean_free_path_along_best_axis_1e-16_ohm_m2": 7.52, "resistivity_times_mean_free_path_along_worst_axis_1e-16_ohm_m2": 8.13}, "ground_state": {"method": "r²SCAN", "program": "dft", "energy_above_hull_meV_per_atom": 48, "magnetic_order": "none"}, "notes_on_the_results": {"notes": ["The plasma frequency is 8.43 eV along c, 8.26 along a and 8.05 along b, with a root mean square of 8.25. On their own k-mesh, these sums have 0.29 states per eV and atom at the Fermi level.", "The resistivity times λ is 7.52 × 10⁻¹⁶ Ω m² along c, 7.67 along a and 8.13 along b, with a harmonic mean of 7.76."]}, "run_times": {"this_property": ["r²SCAN single point with band energies, 5 runs (6 atoms, 576 k-points): from 12 s (bands at 170 k-points) to 21 s (bands at 430 k-points) on 4 vCPUs (AMD EPYC), summing to 88 s.", "r²SCAN single point with band energies, 4 runs (6 atoms, 576 k-points): from 9 s to 17 s (both of those: bands at 1,044 k-points) on 16 vCPUs (Intel Xeon), summing to 53 s.", "BoltzTraP2, band interpolation and Boltzmann transport, 4 runs (6 atoms, 4 bands): from 9 s (170 irreducible k-points) to 70 s (3,133 irreducible k-points) on 4 vCPUs (AMD EPYC), summing to 1.7 min.", "Together these used 27 vCPU-minutes."]}}